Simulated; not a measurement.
{"formula": "CuGaTe2", "space_group": "I-42d", "property": "relaxed structure and ground state", "method": {"name": "rev-vdW-DF2", "program": "VASP 6.6.1", "in_general": "The crystal is relaxed with density functional theory in VASP, a plane-wave PAW code, using rev-vdW-DF2, a nonlocal van der Waals functional, with spin. DFT starts from a learned potential's guess (PET-MAD or PET-OMat) where that lies near the starting structure, and from the starting structure too where the guess goes far. A few collinear magnetic orders are tried wherever a moment survives, and the relaxation keeps the starting symmetry unless such an order lowers it. All this is at 0 K, for perfectly ordered crystals, without zero-point energy, spin–orbit coupling or a Hubbard U. VASP gives the energies, forces and stresses, and our own optimiser moves the atoms and the cell, with the stress corrected for the finite cutoff.", "caveats": ["Spin–orbit coupling, which is left out, may narrow or close this gap. In our tests on 257 tellurides, pooled over methods from PBE and r²SCAN to hybrids and G₀W₀, it took 0.2 eV off the gap in the median, and up to 0.6."]}, "structure": {"cell": {"a": 6.058, "c": 12.096}, "sites": [["Cu", "4a", 0, 0, 0], ["Ga", "4b", 0, 0, 0.5], ["Te", "8d", 0.2363, 0.25, 0.125]], "relaxed_in": "rev-vdW-DF2", "starting_structure": "a calculated one from the Materials Project", "before_relaxation": {"space_group": "I-42d", "cell": {"a": 6.025, "c": 12.025}, "sites": [["Cu", "4a", 0, 0, 0], ["Ga", "4b", 0, 0, 0.5], ["Te", "8d", 0.2386, 0.25, 0.125]]}}, "values": {"volume_Å3_per_atom": 27.75, "density_g_per_cm3": 5.81, "formation_energy_eV_per_atom": -0.241, "band_gap_eV": 0.17, "least_direct_gap_eV": 0.17, "magnetic_order": "none"}, "measured": ["Measured at an unlisted temperature: a = 5.994 Å and c = 11.910 Å (Hahn et al., Zeitschrift für anorganische und allgemeine Chemie 271, 153, 1953; COD 1542204). The relaxed volume is 3.7% larger. Only the cell is compared, since that entry's coordinates are uncertain."], "notes_on_the_results": {"notes": ["Relaxed CuGaTe₂: space group I-42d, 8 atoms in the primitive cell, 27.75 Å³ per atom, 5.81 g/cm³", "Neighbours: Cu has 4 Te at 2.57 Å [CuTe₄ tetrahedron]. Ga has 4 Te at 2.67 Å [GaTe₄ tetrahedron]. Te has 2 Cu at 2.57 Å and 2 Ga at 2.67 Å.", "Formation energy: −0.241 eV per atom, from fcc Cu (space group Fm-3m), α-Ga (space group Cmce) and trigonal Te (space group P3_121).", "Magnetism: no moments survive from a start with parallel spins.", "Band gap (rev-vdW-DF2): 0.17 eV, direct, at Γ. Spin–orbit coupling, which is left out, may narrow or close this gap. In our tests on 257 tellurides, pooled over methods from PBE and r²SCAN to hybrids and G₀W₀, it took 0.2 eV off the gap in the median, and up to 0.6."]}, "run_times": {"this_calculation": ["VASP, rev-vdW-DF2 single point, 3 runs (8 atoms): from 30 s (3×3×3 k-mesh, spin-polarised, light settings) to 40 s (5×5×5 k-mesh) on 16 vCPUs, summing to 1.8 min.", "The learned potential PET-OMat, finite-difference Hessian to precondition DFT's relaxation (8 atoms): 11 s on 4 vCPUs (Intel Xeon).", "VASP, rev-vdW-DF2 relaxation (8 atoms, 75 k-points, 3 steps): 72 s on 16 vCPUs (AMD EPYC).", "VASP, rev-vdW-DF2 single point with band energies (8 atoms, 5×5×5 k-mesh, bands at 86 k-points): 98 s on 16 vCPUs (AMD EPYC).", "Together these used 74 vCPU-minutes."]}}